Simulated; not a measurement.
{"formula": "LaIn2Pb", "space_group": "P4/mmm", "property": "electric field gradients and quadrupole couplings", "method": {"name": "r²SCAN", "program": "dft", "known_error": "In our tests on 74 crystals, 83 quadrupole couplings of various elements lay typically 10% from the measured ones, and within 25% four times in five, though small ones can be far off."}, "notes": ["The gradients are for atoms at rest. Vzz is the tensor's principal value of largest size. A coupling is the size of eQVzz/h, for the isotope's tabulated quadrupole moment Q (Stone, IAEA, INDC(NDS)-0833, 2021).", "Spin–orbit coupling is left out, which can move the gradients at and beside In and Pb. In our tests it moved some heavy elements' by next to nothing, and Bi's in Bi₂Se₃ by over half.", "We haven't compared a gradient at Pb with measurement, so the known error doesn't cover it."], "caution": "Some of these results are doubtful; see the notes after them.", "values": {"sites": {"La": {"Vzz_1e21_V_per_m2": 0.7, "asymmetry": 0.0, "isotope": "139La", "quadrupole_coupling_size_MHz": 3.51, "highest_NQR_line_MHz": 0.752}, "In": {"Vzz_1e21_V_per_m2": 9.57, "asymmetry": 0.36, "Vzz_axis": "at right angles to c", "isotope": "115In", "quadrupole_coupling_size_MHz": 179, "highest_NQR_line_MHz": 29.5}, "Pb": {"Vzz_1e21_V_per_m2": 48.1, "asymmetry": 0.0}}}, "structure": {"cell": {"a": 4.76, "c": 4.966}, "sites": [["La", "1a", 0, 0, 0], ["In", "2e", 0, 0.5, 0.5], ["Pb", "1c", 0.5, 0.5, 0]], "relaxed_in": "r²SCAN", "starting_structure": "a calculated one from the Alexandria database"}, "ground_state": {"method": "r²SCAN", "program": "dft", "energy_above_hull_meV_per_atom": 4, "magnetic_order": "none"}, "notes_on_the_results": {"notes": ["By Löwdin's projections, In's p orbital along the axis of Vzz holds 0.54 electrons, and the two across it 0.67 each on average. These counts move charge from anions to cations, so they compare only between sites with like neighbours, and to about 0.03 electron. In our tests an imbalance of under 0.2 electron followed the gradient poorly.", "At La and Pb, a coarser mesh of k-points may change the gradient by up to a quarter, or by 0.04 × 10²¹ V/m² where it is small."]}, "run_times": {"this_property": ["r²SCAN single point with electric field gradients (4 atoms, 9,072 k-points): 15 s on 16 vCPUs (Intel Xeon).", "r²SCAN single point with electric field gradients (4 atoms, 3,528 k-points): 40 s on 4 vCPUs (Intel Xeon).", "r²SCAN single point (4 atoms, 1,764 k-points): 31 s on 4 vCPUs (Intel Xeon).", "Together these used 8.7 vCPU-minutes."]}}